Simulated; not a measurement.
{"formula": "Y5In2O", "space_group": "Pnma", "property": "orbital make-up of the electronic states", "method": {"name": "r²SCAN, with Löwdin's projections of the states", "program": "our DFT code", "known_error": "In our tests on 61 crystals, our DFT code and VASP agreed within 0.05 eV on a centre and 1 point on a share nine times in ten, but another choice of orbitals often changes a share by 10 to 60% of itself, and typically moves a centre by 0.1 eV, or by 0.3 for an early metal's d and 0.7 for a metal's p."}, "notes": ["Our DFT code projects the states on free atoms' orbitals, made orthogonal by Löwdin's method, and our own script averages over energy, so counts and shares are approximate.", "A shell's centre is the mean energy of the middle 80% of its filled states, over all its element's atoms, and its marks are the means around their 10% and 90% points. Its count includes its share of the bonds, so a formally empty shell has one too.", "What a shell has below the lowest energy that is counted, as in the 2s bands of N, O and F, is left out, so its count can be short.", "Energies are from the Fermi level, and states are counted down to −12 eV, or −17 for In 5s. A shell may have gaps between its marks, so its centre is a mean and needn't be a level. Weight in a distant band can pull a mark far out, and the centre too.", "Densities of states are of both spins, and are converged to about 5%, except beside narrow peaks and in dips. Those at the Fermi level are averaged over about 0.1 eV, so beside a steep edge they take in its tail.", "The rest of the states lies in shells that aren't named, such as most elements' outer s, or in no orbital, as between the atoms. Most metals' empty p shells aren't projected on, so their neighbours' counts and shares take in part of that weight.", "The d shell of Y is wide enough to take in part of the neighbours' states, so its weight in the filled states and at the Fermi level can be too high.", "These states are calculated without spin–orbit coupling, which would split In 5p."], "caution": "The crystal's structure or ground state is in some doubt; see the notes after the results.", "structure": {"cell": {"a": 8.686, "b": 6.628, "c": 14.159}, "sites": [["Y", "4a", 0, 0, 0], ["Y", "4c", 0.0526, 0.25, 0.207], ["Y", "4c", 0.2693, 0.25, 0.8752], ["Y", "8d", 0.1309, 0.5037, 0.6001], ["In", "4c", 0.2103, 0.25, 0.4066], ["In", "4c", 0.4322, 0.25, 0.689], ["O", "4c", 0.179, 0.25, 0.0504]], "relaxed_in": "r²SCAN", "starting_structure": "a calculated one from the Alexandria database"}, "values": {"filled_shells": {"Y 4d": {"electrons_per_atom": 1.9, "centre_eV": -1.68, "lower_mark_eV": -5.8, "upper_mark_eV": -0.2}, "In 5s": {"electrons_per_atom": 1.2, "centre_eV": -5.68, "lower_mark_eV": -6.6, "upper_mark_eV": -4.2}, "In 5p": {"electrons_per_atom": 2.6, "centre_eV": -1.6, "lower_mark_eV": -2.9, "upper_mark_eV": -0.6}, "O 2p": {"electrons_per_atom": 4.9, "centre_eV": -6.0, "lower_mark_eV": -6.5, "upper_mark_eV": -5.3}}, "states_at_the_fermi_level_per_eV_per_atom": 0.51, "mean_states_per_eV_per_atom_in_ranges_from_the_fermi_level": {"−1.5 to 0 eV": 0.76, "−0.3 to 0 eV": 0.66, "0 to 0.3 eV": 0.6, "0 to 1.5 eV": 0.75}, "shares_at_the_fermi_level_percent": {"Y 4d": 81, "In 5p": 11, "O 2p": 1, "the rest": 7}, "states_at_the_fermi_level_per_eV_per_atom_of_its_element": {"Y 4d": 0.65, "In 5s": 0.007, "In 5p": 0.22, "O 2p": 0.034}}, "ground_state": {"method": "r²SCAN", "program": "our DFT code", "energy_above_hull_meV_per_atom": 89, "magnetic_order": "ferromagnetic", "kind_of_order_is_decided_in_this_method": false}, "notes_on_the_results": {"notes": ["Within 1.5 eV of the Fermi level the density of states, per eV and atom and averaged over about 0.1 eV, is highest (1.01) at −0.85 eV. It stays above half of that from −2.08 to −0.03 eV, which reaches beyond those 1.5 eV. Within 1.5 eV of the Fermi level it is lowest (0.50) at +0.05 eV.", "The remaining notes are on the crystal's structure and ground state.", "The magnetic order is undecided, since a rougher run with opposed spins, which are slight within the atomic spheres, ended near or below parallel spins and wasn't followed up. DFT often gives a metal weak moments that the real one lacks, so this one's may not be real."]}, "run_times": {"this_property": ["Our DFT code, r²SCAN single point with density of states (32 atoms, 72 k-points, 400-point k-mesh for the density of states, spin-polarised): 12 min on 16 vCPUs (Intel Xeon)."]}}